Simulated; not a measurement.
{"formula": "La2RuAg", "space_group": "Amm2", "property": "orbital make-up of the electronic states", "method": {"name": "r²SCAN, with Löwdin's projections of the states", "program": "our DFT code", "known_error": "In our tests on 61 crystals, our DFT code and VASP agreed within 0.05 eV on a centre and 1 point on a share nine times in ten, but another choice of orbitals often changes a share by 10 to 60% of itself, and typically moves a centre by 0.1 eV, or by 0.3 for an early metal's d and 0.7 for a metal's p."}, "notes": ["Our DFT code projects the states on free atoms' orbitals, made orthogonal by Löwdin's method, and our own script averages over energy, so counts and shares are approximate.", "A shell's centre is the mean energy of the middle 80% of its filled states, over all its element's atoms, and its marks are the means around their 10% and 90% points. Its count includes its share of the bonds, so a formally empty shell has one too.", "Energies are from the Fermi level, and states are counted down to −12 eV, or −17 for La 5d. A shell may have gaps between its marks, so its centre is a mean and needn't be a level. Weight in a distant band can pull a mark far out, and the centre too.", "Densities of states are of both spins, and are converged to about 5%, except beside narrow peaks and in dips. Those at the Fermi level are averaged over about 0.1 eV, so beside a steep edge they take in its tail.", "The rest of the states lies in shells that aren't named, such as most elements' outer s, or in no orbital, as between the atoms. Most metals' empty p shells aren't projected on, so their neighbours' counts and shares take in part of that weight.", "The d shell of La is wide enough to take in part of the neighbours' states, so its weight in the filled states and at the Fermi level can be too high.", "The f shell of La is empty in the free atom, so its count is mixed in from other states, and its weight in the filled states and at the Fermi level depends much on the projection."], "structure": {"cell": {"a": 4.329, "b": 4.284, "c": 11.346}, "sites": [["La", "2a", 0, 0, 0], ["La", "2b", 0.5, 0, 0.2982], ["Ru", "2a", 0, 0, 0.7938], ["Ag", "2b", 0.5, 0, 0.5969]], "relaxed_in": "r²SCAN", "starting_structure": "a calculated one from the Alexandria database"}, "values": {"filled_shells": {"La 5d": {"electrons_per_atom": 2.2, "centre_eV": -2.0, "lower_mark_eV": -4.2, "upper_mark_eV": -0.4}, "La 4f": {"electrons_per_atom": 0.2, "centre_eV": -1.77, "lower_mark_eV": -3.5, "upper_mark_eV": -0.5}, "Ru 4d": {"electrons_per_atom": 7.4, "centre_eV": -1.99, "lower_mark_eV": -2.9, "upper_mark_eV": -1.0}, "Ag 4d": {"electrons_per_atom": 9.7, "centre_eV": -5.27, "lower_mark_eV": -5.4, "upper_mark_eV": -5.1}}, "states_at_the_fermi_level_per_eV_per_atom": 0.49, "mean_states_per_eV_per_atom_in_ranges_from_the_fermi_level": {"−1.5 to 0 eV": 0.72, "−0.3 to 0 eV": 0.57, "0 to 0.3 eV": 0.56, "0 to 1.5 eV": 0.87}, "shares_at_the_fermi_level_percent": {"La 5d": 57, "Ru 4d": 11, "La 4f": 5, "Ag 4d": 1, "the rest": 26}, "states_at_the_fermi_level_per_eV_per_atom_of_its_element": {"La 5d": 0.56, "La 4f": 0.052, "Ru 4d": 0.21, "Ag 4d": 0.019}}, "ground_state": {"method": "r²SCAN", "program": "our DFT code", "energy_above_hull_meV_per_atom": 31, "magnetic_order": "none"}, "notes_on_the_results": {"notes": ["Within 1.5 eV of the Fermi level the density of states, per eV and atom and averaged over about 0.1 eV, is highest (1.20) at +1.35 eV. Within 1.5 eV of the Fermi level it is lowest (0.37) at −0.55 eV."]}, "run_times": {"this_property": ["Our DFT code, r²SCAN single point with density of states (4 atoms, 648 k-points, 3,840-point k-mesh for the density of states): 24 s on 16 vCPUs (AMD EPYC)."]}}